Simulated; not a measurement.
{"formula": "Mn3Fe2O8", "space_group": "Pmn2_1", "property": "electric field gradients and quadrupole couplings", "method": {"name": "r²SCAN+U (U = 1.7 eV on Mn and 2.5 eV on Fe)", "program": "dft", "known_error": "In our tests on 74 crystals, none a known magnet or with a U, 83 quadrupole couplings lay typically 10% from the measured ones, but small ones can be far off, and in four salts with nearly degenerate d orbitals Fe's Mössbauer splittings were mostly 1.6 to 3 times too large."}, "notes": ["The gradients are for atoms at rest. Vzz is the tensor's principal value of largest size. A coupling is the size of eQVzz/h, for the isotope's tabulated quadrupole moment Q (Stone, IAEA, INDC(NDS)-0833, 2021). A site's number counts its element's sites in the structure's order.", "The gradients are those of the magnetic state, whose order, uneven filling of the orbitals or slight distortion can give a site a gradient or an asymmetry that the structure's symmetry forbids. Where it makes a site's atoms differ, the largest is given. An NQR line leaves out the hyperfine field of that order, which would split it.", "The remaining notes are on the crystal's structure and ground state.", "In our tests on oxides, the gap in r²SCAN with a U missed measured ones by 0.5 eV on average, and was about as often too wide as too narrow.", "r²SCAN+U can choose the wrong magnetic order, or give one to a crystal that really has none."], "caution": "Some of these results are doubtful; see the notes after them.", "values": {"sites": {"Mn1": {"Vzz_1e21_V_per_m2": -2.51, "asymmetry": 0.33, "Vzz_axis": "at 78° to its shortest bond (to O)", "isotope": "55Mn", "quadrupole_coupling_size_MHz": 20.0, "highest_NQR_line_MHz": 5.88}, "Mn2": {"Vzz_1e21_V_per_m2": 3.44, "asymmetry": 0.51, "Vzz_axis": "at 42° to its shortest bond (to O)", "isotope": "55Mn", "quadrupole_coupling_size_MHz": 27.5, "highest_NQR_line_MHz": 7.88}, "Fe1": {"Vzz_1e21_V_per_m2": 2.21, "asymmetry": 0.26}, "Fe2": {"Vzz_1e21_V_per_m2": -3.0, "asymmetry": 0.84}, "O1": {"Vzz_1e21_V_per_m2": -7.94, "asymmetry": 0.03, "isotope": "17O", "quadrupole_coupling_size_MHz": 4.91, "highest_NQR_line_MHz": 1.47}, "O2": {"Vzz_1e21_V_per_m2": -7.55, "asymmetry": 0.2, "isotope": "17O", "quadrupole_coupling_size_MHz": 4.67, "highest_NQR_line_MHz": 1.39}, "O3": {"Vzz_1e21_V_per_m2": -2.83, "asymmetry": 0.82, "isotope": "17O", "quadrupole_coupling_size_MHz": 1.75, "highest_NQR_line_MHz": 0.477}, "O4": {"Vzz_1e21_V_per_m2": -3.06, "asymmetry": 0.2, "isotope": "17O", "quadrupole_coupling_size_MHz": 1.89, "highest_NQR_line_MHz": 0.563}, "O5": {"Vzz_1e21_V_per_m2": -3.72, "asymmetry": 0.69, "isotope": "17O", "quadrupole_coupling_size_MHz": 2.3, "highest_NQR_line_MHz": 0.641}, "O6": {"Vzz_1e21_V_per_m2": -7.46, "asymmetry": 0.3, "isotope": "17O", "quadrupole_coupling_size_MHz": 4.62, "highest_NQR_line_MHz": 1.36}}}, "structure": {"cell": {"a": 5.728, "b": 5.139, "c": 9.188}, "sites": [["Mn", "2a", 0, 0.1849, 0], ["Mn", "4b", 0.2434, 0.3213, 0.4947], ["Fe", "2a", 0, 0.8067, 0.6736], ["Fe", "2a", 0, 0.8149, 0.2889], ["O", "2a", 0, 0.1727, 0.3852], ["O", "2a", 0, 0.4534, 0.6119], ["O", "2a", 0, 0.5552, 0.1132], ["O", "2a", 0, 0.8276, 0.8798], ["O", "4b", 0.2285, 1.0022, 0.1192], ["O", "4b", 0.2442, 0.3454, 0.8913]], "relaxed_in": "r²SCAN+U (U = 1.7 eV on Mn and 2.5 eV on Fe)", "starting_structure": "a guess, made by putting other elements into another crystal's structure, and relaxing or resizing it with learned potentials"}, "ground_state": {"method": "r²SCAN+U", "program": "dft", "energy_above_hull_meV_per_atom": 35, "magnetic_order": "ferrimagnetic"}, "notes_on_the_results": {"notes": ["By Löwdin's projections, Mn1's d orbitals hold 5.04 electrons, and dxy + dx²−y² − (dxz + dyz)/2 − dz² is −0.34, with z along the axis of Vzz; Mn2's d orbitals hold 5.00 electrons, and dxy + dx²−y² − (dxz + dyz)/2 − dz² is +0.13, with z along the axis of Vzz. These counts move charge from anions to cations, so they compare only between sites with like neighbours, and to about 0.03 electron. A positive imbalance makes Vzz more positive, but uneven p orbitals, which aren't counted, often outweigh it.", "Where the asymmetry is near 1, Vzz's sign and axis say little.", "The remaining notes are on the crystal's structure and ground state.", "The electrons with a U may settle in several states, and this is the lowest that a search found in this cell."]}, "run_times": {"this_property": ["r²SCAN+U single point with electric field gradients (26 atoms, 150 k-points, spin-polarised): 49 s on 16 vCPUs (AMD EPYC).", "r²SCAN+U single point (26 atoms, 150 k-points, spin-polarised): 41 s on 16 vCPUs (AMD EPYC).", "Together these used 24 vCPU-minutes."]}}